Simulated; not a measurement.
{"formula": "AgScHfS4", "space_group": "Imma", "property": "lattice thermal conductivity", "of": {"temperature_K": 600}, "method": {"name": "the phonons' Boltzmann equation with three-phonon, four-phonon and isotope scattering, and wave-like tunnelling between branches, on forces from r²SCAN", "program": "The DFT code, phono3py 4.13 and FourPhonon 1.3, with our own scripts for the force constants", "known_error": "In our test of r²SCAN near 300 K on 7 crystals with such strongly damped phonons, it was typically a factor of 1.4 from the measured value, and mostly too low."}, "notes": ["The crystal is taken as perfectly ordered, and any mixing of its elements on one kind of site, as in a solid solution, would usually lower the conductivity, and greatly if their masses differ widely.", "The conductivity is a mean over directions, for the perfect lattice as it is at 0 K, whether or not that survives to this temperature.", "The force constants were fitted to the forces in 100 randomly displaced supercells, with Born charges found by perturbation theory with r²SCAN.", "The strongest bonds set the cubic forces' share, which says little of a loosely held atom.", "The carriers' medians are weighted by the heat that each mode carries, and that of the free path needn't be the product of the other two. These medians follow whichever modes still carry the heat, so more scattering can raise them.", "Branches are counted from the lowest at each wavevector.", "The phonons' mesh has 490 wavevectors, and a listed mode's share of the heat is that of all its equivalent wavevectors together. The modes nearest Γ also stand for the longer waves that the mesh misses, so their shares, and those of the lowest frequencies, depend on the mesh. The four-phonon rates are sampled at random, so the lifetime and share of a mode that is scattered mostly that way can be far off.", "Tunnelling between branches is in the conductivity, and is left out of the shares of the heat and of the medians.", "An element's sites are numbered in the order in which the structure lists them.", "Wavevectors q are in the reciprocal axes of the conventional cell.", "The values leave out spin–orbit coupling.", "The remaining notes are on the crystal's structure and ground state.", "r²SCAN puts Cu's and Ag's filled d levels too high, so such a compound's gap is typically 0.6 to 1.1 eV too narrow, and can close."], "caution": "Some of these results are doubtful; see the notes after them.", "structure": {"cell": {"a": 7.532, "b": 7.59, "c": 10.718}, "sites": [["Ag", "4e", 0, 0.25, 0.6216], ["Sc", "4a", 0, 0, 0], ["Hf", "4c", 0.25, 0.25, 0.25], ["S", "8h", 0, 0.021, 0.2432], ["S", "8i", 0.2313, 0.25, 0.0139]], "relaxed_in": "r²SCAN", "starting_structure": "a calculated one from the Alexandria database"}, "values": {"conductivity_W_per_m_K": 1.4, "conductivity_by_axis_W_per_m_K": {"a": 1.5, "b": 1.4, "c": 1.2}, "isotopically_pure_conductivity_W_per_m_K": 1.4, "conductivity_in_100_nm_grains_W_per_m_K": 1.1, "conductivity_by_axis_within_one_100_nm_grain_W_per_m_K": {"a": 1.1, "b": 1.1, "c": 0.91}, "frequency_below_which_heat_is_carried_in_100_nm_grains_cm-1": {"50%": 41, "90%": 193}, "percent_of_heat_by_the_lowest_three_branches_in_100_nm_grains": 66, "lattice_thermal_diffusivity_mm2_per_s": 0.73, "isochoric_heat_capacity_MJ_per_m3_K": 1.85, "heat_carriers": {"median_free_path_nm": 21, "median_speed_km_per_s": 2.0, "median_lifetime_ps": 9.2, "percent_of_heat_capacity_that_carries_half_the_heat": 0.5}, "frequency_below_which_heat_is_carried_cm-1": {"50%": 34, "90%": 132}, "percent_of_heat_by_frequency_cm-1": {"0 to 25": 25, "25 to 50": 47, "50 to 75": 6, "75 to 100": 6, "100 to 125": 4, "125 to 150": 3, "150 to 175": 1, "175 to 200": 2, "200 to 225": 2, "over 225": 4}, "percent_of_heat_by_branch": {"1": 22, "2": 31, "3": 21, "4": 2, "5": 2, "6": 0, "7 to 42": 22}, "modes_that_carry_the_most_heat": [{"branch": 2, "at": "q = (1/7, 0, 0)", "equivalent_wavevectors": 2, "frequency_cm-1": 17, "speed_km_per_s": 2.6, "lifetime_ps": 63, "percent_of_heat": 3.9}, {"branch": 3, "at": "q = (1/7, 0, 0)", "equivalent_wavevectors": 2, "frequency_cm-1": 31, "speed_km_per_s": 4.8, "lifetime_ps": 18, "percent_of_heat": 3.9}, {"branch": 3, "at": "q = (0, 1/7, 0)", "equivalent_wavevectors": 2, "frequency_cm-1": 28, "speed_km_per_s": 4.2, "lifetime_ps": 21, "percent_of_heat": 3.4}, {"branch": 3, "at": "q = (1/7, 1/7, 0)", "equivalent_wavevectors": 4, "frequency_cm-1": 39, "speed_km_per_s": 4.1, "lifetime_ps": 12, "percent_of_heat": 3.1}, {"branch": 3, "at": "q = (0, 0, 1/5)", "equivalent_wavevectors": 2, "frequency_cm-1": 27, "speed_km_per_s": 4.2, "lifetime_ps": 18, "percent_of_heat": 3.0}, {"branch": 2, "at": "q = (0, 0, 1/5)", "equivalent_wavevectors": 2, "frequency_cm-1": 16, "speed_km_per_s": 2.4, "lifetime_ps": 56, "percent_of_heat": 2.8}, {"branch": 2, "at": "q = (1/7, 1/7, 1/5)", "equivalent_wavevectors": 8, "frequency_cm-1": 27, "speed_km_per_s": 2.3, "lifetime_ps": 18, "percent_of_heat": 2.6}, {"branch": 1, "at": "q = (0, 0, 1/5)", "equivalent_wavevectors": 2, "frequency_cm-1": 16, "speed_km_per_s": 2.4, "lifetime_ps": 46, "percent_of_heat": 2.5}], "heat_capacity_weighted_anharmonic_linewidth_percent_of_frequency": 5.5, "cubic_forces_at_classical_thermal_displacements_percent_of_harmonic": 28, "four_phonon_percent_of_heat_carrying_phonons_scattering": 16, "tunnelling_percent_of_conductivity": 19}, "ground_state": {"method": "r²SCAN", "program": "dft", "energy_above_hull_meV_per_atom": 0, "magnetic_order": "none"}, "notes_on_the_results": {"notes": ["The conductivity would be 16% higher without four-phonon scattering, and unchanged in the relaxation-time approximation.", "Our own correction for the longest sound waves, which phono3py's mesh samples poorly, gives 14% of the conductivity.", "The grains' walls are taken to scatter every phonon. The conductivity in grains includes 0.25 W/(m K) of tunnelling, which was calculated again with the walls' scattering added to the modes' widths. The values by axis within one grain include tunnelling.", "Tunnelling isn't calculated again for the mean values without four-phonon scattering and with one isotope of each element, but is held at 0.25 W/(m K).", "By the fitted force constants, the lowest optical mode at Γ is 56 cm⁻¹, moving the atoms mostly along b, with 85% of its kinetic energy on Hf and 11% on S; and the lowest mode of the waves that double the cell, at q = (0, 1/2, 1/2), is 33 cm⁻¹, with 50% of its kinetic energy on Hf, 24% on Ag and 21% on S (13% on S1). Under 40 cm⁻¹ the fit can be off by tens of cm⁻¹, and can hide a weak instability. A mode can be low because its atoms are heavy, so these shares needn't show which atom is held most loosely.", "At 600 K its phonons are strongly damped. Heat then also shifts their frequencies, which is left out, and can change the value by a third or more.", "A separate calculation of its harmonic spectrum, by frozen waves, found no imaginary mode at its own wavevectors."]}, "run_times": {"this_property": ["Drawing of randomly displaced supercells: 2 s on 4 vCPUs (AMD EPYC).", "r²SCAN single point, 104 runs: from 10 s (42 atoms, 9 k-points) to 34 s (70 atoms, 12 k-points) on 16 vCPUs, summing to 36 min.", "r²SCAN DFPT permittivity and Born charges with their ground state (14 atoms, 72 k-points, 6×6×6 k-mesh for the density and further k-points of its own for the field's response): 1.7 min on 16 vCPUs (AMD EPYC).", "phono3py and FourPhonon, phonon Boltzmann transport with three-phonon scattering and randomly sampled four-phonon processes, after a fit of force constants to given forces (14 atoms, 490 three-phonon q-points): 3.6 min on 16 vCPUs (AMD EPYC).", "Together these used 11 vCPU-hours."]}}